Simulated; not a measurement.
{"formula": "K6PbF8", "space_group": "R-3", "property": "band gap", "method": {"name": "HSE06, without phonons or spin–orbit coupling, but for the values that name the coupling", "program": "dft", "known_error": "In our tests on ten halides of Tl or Pb, HSE06 without spin–orbit coupling missed the measured gap by 0.3 eV on average, either way."}, "notes": ["The change that spin–orbit coupling makes to the gap is from HSE06 made self-consistent with it.", "In our tests on five halides of Tl or Pb, HSE06's gap with the coupling was 0.4 to 1.0 eV narrower than the measured one.", "Coordinates of k are in the reciprocal axes of the conventional cell."], "structure": {"cell": {"a": 7.777, "c": 16.069}, "sites": [["K", "18f", 0.0179, 0.4126, 0.9166], ["Pb", "3a", 0, 0, 0], ["F", "6c", 0, 0, 0.3364], ["F", "18f", 0.0119, 0.2613, 0.088]], "relaxed_in": "r²SCAN", "starting_structure": "a calculated one from the Alexandria database"}, "values": {"band_gap_eV": 6.45, "gap_type": "indirect, but nearly direct", "valence_top_at": "zone-boundary point k = (0, 0.5, 1)", "conduction_bottom_at": "zone-boundary point k = (0, 0, 1.5)", "least_direct_gap_eV": 6.47, "least_direct_gap_at": "zone-boundary point k = (0, 0, 1.5)", "band_gap_with_spin_orbit_eV": 5.81, "least_direct_gap_with_spin_orbit_eV": 5.84}, "ground_state": {"method": "r²SCAN", "program": "dft", "energy_above_hull_meV_per_atom": 53, "band_gap_eV": 5.55, "band_gap_with_spin_orbit_eV": 4.91, "magnetic_order": "none"}, "run_times": {"this_property": ["HSE06 single point with band energies, 2 runs (15 atoms): 11 s (16 k-points, bands at 1 k-point) and 17 s (3×3×3 k-mesh, bands at 3 k-points) on 16 vCPUs (Intel Xeon).", "HSE06+SOC single point with band energies (15 atoms, 16 k-points, bands at 1 k-point): 88 s on 16 vCPUs (Intel Xeon).", "Together these used 31 vCPU-minutes."]}}